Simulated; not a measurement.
{"series": "A free film of a compound in the phase non-polar orthorhombic (Pbcn) with (111) faces, 5 layers of cations thick, at -1.5% biaxial strain, bare", "what_changes": "the compound", "about": "These values are gathered from the members' own records, and the series may have further members that aren't given here. A pair of members is compared in the methods that have both. The methods disagree on it if two put it in opposite orders, each by more than any stated margin, and it's otherwise too close to tell if one is within that margin. Signs are counted likewise. A percentage is null where the mean size is within the margin. Agreement between methods doesn't show that they're right.", "quantities": [{"quantity": "the mean surface energy of its two faces, in J/m²", "methods_and_checks": ["Single points, in VASP unless another code is named, on r²SCAN+rVV10 structures that the learned potential PET-MAD searched, at 0 K with static nuclei. One-shot HSE06 is HSE06's energy and levels on r²SCAN+rVV10's orbitals, without self-consistency. r²SCAN+rVV10's bare surface energies, as means over Wulff shapes, against 17 measured on oxides, nearly all by calorimetry on powders: 28% off on average (our mark is 25%), and 7 are too large in size; the changes between them are 79% off (mark 50%), and 37 of 49 go the right way. This missed our marks. The measurements disagree too: monoclinic ZrO2 has 3.45 J/m² by its heat of solution (Radha et al., 2009), and 1.93 by that of adsorbing water (Drazin and Castro, 2015). r²SCAN+rVV10's shifts of the outer atoms, against 18 from diffraction on TiO2, Al2O3, MgO and ZnO: 64% off on average (our mark is 40%), and 12 are too large in size; 16 of 18 have the right sign. This missed our marks. A search with twice the effort, from another seed, found a lower form, by over 0.02 J/m², in 0 of 40 bare films that keep their phase. The largest gain was 0.00 J/m², or 0% of their mean surface energy. The records give the forms so found, but a film with no such start may have missed as much."], "members": [{"member": "HfO2", "note": "A film that we count as having left this phase is 0.39 J/m² lower in r²SCAN+rVV10. Any faces with which it leaves its phase are passed over, so its faces needn't be those that it has at other thicknesses.", "r²SCAN+rVV10": 1.801, "r²SCAN": 1.607, "PBEsol": 1.431, "LDA": 1.623, "one-shot HSE06": 1.539}, {"member": "Hf0.5Zr0.5O2", "note": "A film that we count as having left this phase is 0.33 J/m² lower in r²SCAN+rVV10. Any faces with which it leaves its phase are passed over, so its faces needn't be those that it has at other thicknesses.", "r²SCAN+rVV10": 1.639, "r²SCAN": 1.464, "PBEsol": 1.298, "LDA": 1.455, "one-shot HSE06": 1.44}], "agreement": {"margin": 0.02, "all methods": {"on_each_member's_sign": {"agree": 2, "disagree": 0}, "on_each_pair's_order": {"agree": 1, "disagree": 0}}, "r²SCAN against r²SCAN+rVV10": {"on_each_member's_sign": {"agree": 2, "disagree": 0}, "on_each_pair's_order": {"agree": 1, "disagree": 0}, "mean_difference": -0.184, "mean_absolute_difference_as_percent_of_the_mean_size": 10.7, "mean_absolute_difference_in_changes_between_members_as_percent_of_their_mean_size": 11.7}, "PBEsol against r²SCAN+rVV10": {"on_each_member's_sign": {"agree": 2, "disagree": 0}, "on_each_pair's_order": {"agree": 1, "disagree": 0}, "mean_difference": -0.355, "mean_absolute_difference_as_percent_of_the_mean_size": 20.7, "mean_absolute_difference_in_changes_between_members_as_percent_of_their_mean_size": 17.9}, "LDA against r²SCAN+rVV10": {"on_each_member's_sign": {"agree": 2, "disagree": 0}, "on_each_pair's_order": {"agree": 1, "disagree": 0}, "mean_difference": -0.181, "mean_absolute_difference_as_percent_of_the_mean_size": 10.5, "mean_absolute_difference_in_changes_between_members_as_percent_of_their_mean_size": 3.7}, "one-shot HSE06 against r²SCAN+rVV10": {"on_each_member's_sign": {"agree": 2, "disagree": 0}, "on_each_pair's_order": {"agree": 1, "disagree": 0}, "mean_difference": -0.231, "mean_absolute_difference_as_percent_of_the_mean_size": 13.4, "mean_absolute_difference_in_changes_between_members_as_percent_of_their_mean_size": 38.9}}}, {"quantity": "the film's energy over the compound's usual crystal, in meV per cation", "methods_and_checks": ["Single points, in VASP unless another code is named, on r²SCAN+rVV10 structures that the learned potential PET-MAD searched, at 0 K with static nuclei. One-shot HSE06 is HSE06's energy and levels on r²SCAN+rVV10's orbitals, without self-consistency. r²SCAN+rVV10's bare surface energies, as means over Wulff shapes, against 17 measured on oxides, nearly all by calorimetry on powders: 28% off on average (our mark is 25%), and 7 are too large in size; the changes between them are 79% off (mark 50%), and 37 of 49 go the right way. This missed our marks. The measurements disagree too: monoclinic ZrO2 has 3.45 J/m² by its heat of solution (Radha et al., 2009), and 1.93 by that of adsorbing water (Drazin and Castro, 2015). r²SCAN+rVV10's shifts of the outer atoms, against 18 from diffraction on TiO2, Al2O3, MgO and ZnO: 64% off on average (our mark is 40%), and 12 are too large in size; 16 of 18 have the right sign. This missed our marks. A search with twice the effort, from another seed, found a lower form, by over 0.02 J/m², in 0 of 40 bare films that keep their phase. The largest gain was 0.00 J/m², or 0% of their mean surface energy. The records give the forms so found, but a film with no such start may have missed as much."], "members": [{"member": "HfO2", "note": "A film that we count as having left this phase is 0.39 J/m² lower in r²SCAN+rVV10. Any faces with which it leaves its phase are passed over, so its faces needn't be those that it has at other thicknesses.", "r²SCAN+rVV10": 662.2, "r²SCAN": 584.5, "PBEsol": 567.1, "LDA": 657.6, "one-shot HSE06": 536.1}, {"member": "Hf0.5Zr0.5O2", "note": "A film that we count as having left this phase is 0.33 J/m² lower in r²SCAN+rVV10. Any faces with which it leaves its phase are passed over, so its faces needn't be those that it has at other thicknesses.", "r²SCAN+rVV10": 626.1, "r²SCAN": 557.2, "PBEsol": 538.9, "LDA": 617.6, "one-shot HSE06": 524.1}], "agreement": {"margin": 3.0, "all methods": {"on_each_member's_sign": {"agree": 2, "disagree": 0}, "on_each_pair's_order": {"agree": 1, "disagree": 0}}, "r²SCAN against r²SCAN+rVV10": {"on_each_member's_sign": {"agree": 2, "disagree": 0}, "on_each_pair's_order": {"agree": 1, "disagree": 0}, "mean_difference": -73.3, "mean_absolute_difference_as_percent_of_the_mean_size": 11.4, "mean_absolute_difference_in_changes_between_members_as_percent_of_their_mean_size": 24.4}, "PBEsol against r²SCAN+rVV10": {"on_each_member's_sign": {"agree": 2, "disagree": 0}, "on_each_pair's_order": {"agree": 1, "disagree": 0}, "mean_difference": -91.2, "mean_absolute_difference_as_percent_of_the_mean_size": 14.2, "mean_absolute_difference_in_changes_between_members_as_percent_of_their_mean_size": 21.9}, "LDA against r²SCAN+rVV10": {"on_each_member's_sign": {"agree": 2, "disagree": 0}, "on_each_pair's_order": {"agree": 1, "disagree": 0}, "mean_difference": -6.55, "mean_absolute_difference_as_percent_of_the_mean_size": 1.0, "mean_absolute_difference_in_changes_between_members_as_percent_of_their_mean_size": 10.8}, "one-shot HSE06 against r²SCAN+rVV10": {"on_each_member's_sign": {"agree": 2, "disagree": 0}, "on_each_pair's_order": {"agree": 1, "disagree": 0}, "mean_difference": -114.0, "mean_absolute_difference_as_percent_of_the_mean_size": 17.7, "mean_absolute_difference_in_changes_between_members_as_percent_of_their_mean_size": 66.8}}}, {"quantity": "the film's gap, in eV", "methods_and_checks": ["Single points, in VASP unless another code is named, on r²SCAN+rVV10 structures that the learned potential PET-MAD searched, at 0 K with static nuclei. One-shot HSE06 is HSE06's energy and levels on r²SCAN+rVV10's orbitals, without self-consistency. The crystals' ionisation energies in HSE06, one-shot or self-consistent, against 9 from photoemission on oxides and GaN: 7% off on average (our mark is 10%), and 3 are too large in size; the changes between them are 71% off (mark 50%), and 24 of 27 go the right way. This missed our marks. A search with twice the effort, from another seed, found a lower form, by over 0.02 J/m², in 0 of 40 bare films that keep their phase. The largest gain was 0.00 J/m², or 0% of their mean surface energy. The records give the forms so found, but a film with no such start may have missed as much. One-shot gaps are wider than self-consistent ones by 10% in TiO2, 32% in CeO2, and within 5% of them in our other compounds that had both."], "members": [{"member": "HfO2", "note": "A film that we count as having left this phase is 0.39 J/m² lower in r²SCAN+rVV10. Any faces with which it leaves its phase are passed over, so its faces needn't be those that it has at other thicknesses.", "r²SCAN+rVV10": 4.62, "one-shot HSE06": 5.77}, {"member": "Hf0.5Zr0.5O2", "note": "A film that we count as having left this phase is 0.33 J/m² lower in r²SCAN+rVV10. Any faces with which it leaves its phase are passed over, so its faces needn't be those that it has at other thicknesses.", "r²SCAN+rVV10": 4.13, "one-shot HSE06": 5.31}], "agreement": {"margin": 0.05, "one-shot HSE06 against r²SCAN+rVV10": {"on_each_member's_sign": {"agree": 2, "disagree": 0}, "on_each_pair's_order": {"agree": 1, "disagree": 0}, "mean_difference": 1.16, "mean_absolute_difference_as_percent_of_the_mean_size": 26.6, "mean_absolute_difference_in_changes_between_members_as_percent_of_their_mean_size": 6.1}}}, {"quantity": "the crystal's ionisation energy through the film's faces, as their mean, in eV", "methods_and_checks": ["Single points, in VASP unless another code is named, on r²SCAN+rVV10 structures that the learned potential PET-MAD searched, at 0 K with static nuclei. One-shot HSE06 is HSE06's energy and levels on r²SCAN+rVV10's orbitals, without self-consistency. The crystals' ionisation energies in HSE06, one-shot or self-consistent, against 9 from photoemission on oxides and GaN: 7% off on average (our mark is 10%), and 3 are too large in size; the changes between them are 71% off (mark 50%), and 24 of 27 go the right way. This missed our marks. A search with twice the effort, from another seed, found a lower form, by over 0.02 J/m², in 0 of 40 bare films that keep their phase. The largest gain was 0.00 J/m², or 0% of their mean surface energy. The records give the forms so found, but a film with no such start may have missed as much. One-shot gaps are wider than self-consistent ones by 10% in TiO2, 32% in CeO2, and within 5% of them in our other compounds that had both."], "members": [{"member": "HfO2", "note": "A film that we count as having left this phase is 0.39 J/m² lower in r²SCAN+rVV10. Any faces with which it leaves its phase are passed over, so its faces needn't be those that it has at other thicknesses.", "r²SCAN+rVV10": 7.63, "one-shot HSE06": 8.36}, {"member": "Hf0.5Zr0.5O2", "note": "A film that we count as having left this phase is 0.33 J/m² lower in r²SCAN+rVV10. Any faces with which it leaves its phase are passed over, so its faces needn't be those that it has at other thicknesses.", "r²SCAN+rVV10": 7.58, "one-shot HSE06": 8.34}], "agreement": {"margin": 0.05, "one-shot HSE06 against r²SCAN+rVV10": {"on_each_member's_sign": {"agree": 2, "disagree": 0}, "on_each_pair's_order": {"agree": 0, "disagree": 0, "too_close_to_tell": 1}, "mean_difference": 0.745, "mean_absolute_difference_as_percent_of_the_mean_size": 9.8, "mean_absolute_difference_in_changes_between_members_as_percent_of_their_mean_size": null}}}, {"quantity": "the mean surface stress, in N/m", "methods_and_checks": ["Single points, in VASP unless another code is named, on r²SCAN+rVV10 structures that the learned potential PET-MAD searched, at 0 K with static nuclei. One-shot HSE06 is HSE06's energy and levels on r²SCAN+rVV10's orbitals, without self-consistency. It hasn't been checked against measurements. A search with twice the effort, from another seed, found a lower form, by over 0.02 J/m², in 0 of 40 bare films that keep their phase. The largest gain was 0.00 J/m², or 0% of their mean surface energy. The records give the forms so found, but a film with no such start may have missed as much."], "members": [{"member": "HfO2", "note": "A film that we count as having left this phase is 0.39 J/m² lower in r²SCAN+rVV10. Any faces with which it leaves its phase are passed over, so its faces needn't be those that it has at other thicknesses.", "r²SCAN+rVV10": 7.19}, {"member": "Hf0.5Zr0.5O2", "note": "A film that we count as having left this phase is 0.33 J/m² lower in r²SCAN+rVV10. Any faces with which it leaves its phase are passed over, so its faces needn't be those that it has at other thicknesses.", "r²SCAN+rVV10": 6.22}]}]}